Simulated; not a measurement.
{"formula": "NbPd2Pt", "space_group": "Pmmn", "property": "optical response and colour of a metal", "method": {"name": "r²SCAN", "program": "dft", "known_error": "In our tests on 21 metals, its reflectance near 633 nm missed the measured one by 4 percentage points in the median, but by 19 to 28 in copper, TiN and AuAl₂, and in an earlier test by 38 in VN."}, "notes": ["The spectrum is that of independent particles, without local fields or spin–orbit coupling. The free electrons' damping isn't calculated, but taken as 0.1 eV. The transitions between bands are smeared by 0.1 eV, and their lifetimes, which would smooth peaks and dips, are left out.", "A reflectance is a flat surface's at normal incidence, and the colour is that of its mirror reflection in daylight. They and ε are means over polarisations. The film is free-standing and has that mean ε, and the sunlight is AM1.5G. The sphere is far smaller than the wavelength, and a value for a range is a mean over photon energy.", "The lowest plasmon is taken as the first energy at which ε₁ rises through zero with an ε₂ under 2, or under 5 if that zero is sharp. The strongest peak of energy loss can lie far higher. Over 8 eV ε₁ often grazes zero, so the plasmon can be many eV wide, and another zero could have counted. Its energy hasn't been tested against measurement."], "structure": {"origin_choice": 2, "cell": {"a": 4.578, "b": 5.494, "c": 4.91}, "sites": [["Nb", "2a", 0.25, 0.25, 0.1483], ["Pd", "4e", 0.25, 0.5001, 0.6558], ["Pt", "2b", 0.25, 0.75, 0.1523]], "relaxed_in": "r²SCAN", "starting_structure": "a calculated one from the Open Quantum Materials Database"}, "values": {"unscreened_plasma_energy_of_free_electrons_eV": 3.63, "least_unscreened_plasma_energy_over_polarisations_eV": 3.08, "polarisation_of_plasmon_and_onset": "along b", "lowest_plasmon_eV": 22.68, "interband_onset_eV": null, "reflectance_percent": {"450 nm": 59, "550 nm": 57, "633 nm": 56, "650 nm": 57}, "permittivity_at_633_nm": {"ε1": 11, "ε2": 30}, "interband_ε2": {"0.5 eV": 48, "0.75 eV": 31, "1 eV": 25, "1.25 eV": 31, "1.5 eV": 31, "2 eV": 29, "3 eV": 31, "5 eV": 8.7}, "colour_CIELAB": {"L*": 80, "a*": 0, "b*": -2, "C*": 2}, "sunlight_absorbed_by_an_opaque_piece_percent": 42, "daylight_through_a_10_nm_film_percent": 13, "width_of_hyperbolic_range_eV": 0.0, "absorption_of_a_small_sphere_in_water_um2_per_um3": {"400 to 700 nm": 7.6, "700 to 1350 nm": 3.2}, "mean_interband_ε2_from_800_to_2500_nm": 31}, "ground_state": {"method": "r²SCAN", "program": "dft", "energy_above_hull_meV_per_atom": 6, "magnetic_order": "none"}, "notes_on_the_results": {"notes": ["The free electrons' plasma energy is 3.63 eV (3.5 along a, 4.3 along b and 3.1 along c). The plasmon is given for light polarised along b, where the crystal conducts best. That polarisation's ε₁ first rises through zero at 0.88 eV, but with an ε₂ of 29 that is too damped to count as a plasmon. The lowest zero that is sharp, or has little loss, is the plasmon at 22.68 eV.", "Up to 8 eV, the mean ε₂ of the transitions between bands has a local peak of 34 at 1.7 eV. For light polarised along b, the ε₂ of the transitions between bands is already over 1 at 0.3 eV, the lowest energy that is looked at, so no onset is given. A clear window, in which it stays under 1 just above the plasmon, is looked for only where the plasmon lies under 5 eV.", "The absorption of a small sphere of it in water has no strong, clear peak between 0.5 and 5 eV, but rises to 54 μm² per μm³ by 5 eV. The sphere's plasmon needs ε₁ near −3.5 and a small ε₂.", "From 2.90 eV to 3.28 eV, ε₁ is negative for one polarisation and positive for another, and that is the widest of several such stretches. But to count as hyperbolic it has to be larger in size than ε₂ in both, and no such range is 0.05 eV wide. Within that stretch it comes nearest at 3.20 eV, where ε is 1.4 + 28i along a, −4.6 + 29i along b and −11 + 30i along c."]}, "run_times": {"this_property": ["r²SCAN single point with independent-particle optics (8 atoms, 490 k-points, 78 empty bands, k·p interpolation between the k-points): 34 min on 4 vCPUs (AMD EPYC)."]}}